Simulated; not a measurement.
{"formula": "ZnMoN2", "space_group": "P6_3mc", "property": "Seebeck coefficient against doping and temperature", "of": {"carriers": "holes"}, "method": {"name": "Boltzmann equation at a constant relaxation time, on r²SCAN's bands with spin–orbit coupling", "program": "The DFT code and BoltzTraP2 26.3.1", "known_error": "In our tests on six undoped semimetals at 300 K, it had the wrong sign in four, and missed the measured coefficients by 9 to 177 μV/K. In later tests with the DFT code on ScAs and WSi₂, whose bands overlap by over 1 eV, it had the right signs, and missed their small coefficients by up to 7 μV/K. In our tests on 18 doped crystals with gaps under 1 eV in r²SCAN, it missed 76 measured coefficients by 24 μV/K in the median, and nine in ten by under 100. Our checks add no k-points between the lines that a note describes, so a value can occasionally be off by several times what they show, above all where many bands cross near an edge, as in a supercell."}, "notes": ["Each mass is that of one parabolic band with as many holes and the same conductivity or Seebeck coefficient. Those are of the holes alone, and count the undoped crystal's own among them.", "The values without an axis are for grains of all orientations side by side.", "While one sign of carrier conducts, the coefficient depends on how the relaxation time changes with energy, and not on its length. The second set of values has scattering in proportion to the density of states, which in doped crystals missed measurements by more, nearly always falling short, and sometimes had the wrong sign.", "Doping only moves the Fermi level in the static crystal's bands, which is crude at 10²¹ per cm³. Phonon drag and polarons are left out, and whether the crystal can be so doped or so heated isn't calculated."], "caution": "Some of these results are doubtful; see the notes after them.", "values": {"net_doping_per_cm3": [1e+18, 1e+19, 1e+20, 1e+21], "seebeck_coefficient_microvolt_per_K": {"300 K": [-77, 89, 78, null], "600 K": [-92, -58, 106, null], "900 K": [-89, -76, 47, null]}, "seebeck_coefficient_with_scattering_by_density_of_states_microvolt_per_K": {"300 K": [null, 132, null, null], "600 K": [68, 81, 89, null], "900 K": [64, 69, 90, null]}, "seebeck_coefficient_by_axis_microvolt_per_K": {"a": {"300 K": [-31, 115, 78, null], "600 K": [-51, -17, 113, null], "900 K": [-49, -36, 72, null]}, "c": {"300 K": [null, null, null, null], "600 K": [-142, -111, 94, null], "900 K": [-138, null, null, null]}}, "conductivity_over_relaxation_time_1e18_per_ohm_m_s": {"300 K": [0.6, 0.71, 4.6, null], "600 K": [3.0, 2.9, 4.9, null], "900 K": [6.5, 6.4, 7.0, null]}, "conductivity_over_relaxation_time_by_axis_1e18_per_ohm_m_s": {"a": {"300 K": [0.5, 0.64, 4.4, null], "600 K": [2.5, 2.5, 4.7, null], "900 K": [5.4, 5.4, 6.3, null]}, "c": {"300 K": [0.8, null, 5.0, null], "600 K": [4.0, 3.8, 5.5, null], "900 K": [8.8, 8.6, 8.3, null]}}, "undoped_seebeck_coefficient_microvolt_per_K": {"300 K": -100, "600 K": -95, "900 K": -90}, "undoped_seebeck_coefficient_with_scattering_by_density_of_states_microvolt_per_K": {"300 K": null, "600 K": 67, "900 K": 64}, "undoped_seebeck_coefficient_by_axis_microvolt_per_K": {"a": {"300 K": -54, "600 K": -54, "900 K": -50}, "c": {"300 K": null, "600 K": -146, "900 K": -139}}, "undoped_conductivity_over_relaxation_time_1e18_per_ohm_m_s": {"300 K": 0.6, "600 K": 3.0, "900 K": 6.5}, "undoped_conductivity_over_relaxation_time_by_axis_1e18_per_ohm_m_s": {"a": {"300 K": 0.5, "600 K": 2.5, "900 K": 5.4}, "c": {"300 K": 0.82, "600 K": 4.0, "900 K": 8.8}}, "undoped_carriers_of_each_sign_per_cm3": {"300 K": 5.5e+18, "600 K": 2.8e+19, "900 K": 6.5e+19}, "fermi_level_below_the_valence_band_top_eV": {"300 K": [-0.01, 0.01, 0.13, null], "600 K": [0.01, 0.02, 0.12, null], "900 K": [0.04, 0.04, 0.11, null]}, "conductivity_mass_in_electron_masses": {"300 K": [0.59, 0.59, 0.61, null], "600 K": [0.61, 0.61, 0.62, null], "900 K": [0.63, 0.63, 0.64, null]}, "seebeck_mass_in_electron_masses": {"300 K": [0.58, 0.58, 0.59, null], "600 K": [0.59, 0.59, 0.59, null], "900 K": [0.6, 0.6, 0.6, null]}, "highest_power_factor_over_relaxation_time_1e10_W_per_m_K2_s": {"300 K": null, "600 K": null, "900 K": 14}, "doping_at_that_power_factor_per_cm3": {"300 K": null, "600 K": null, "900 K": 4e+20}, "seebeck_coefficient_at_that_power_factor_microvolt_per_K": {"300 K": null, "600 K": null, "900 K": 85}, "with_a_coefficient_of_at_least_100_microvolt_per_K": {"highest_power_factor_over_relaxation_time_1e10_W_per_m_K2_s": {"600 K": null}, "doping_at_that_power_factor_per_cm3": {"600 K": null}, "seebeck_coefficient_at_that_power_factor_microvolt_per_K": {"600 K": null}}, "gap_of_these_bands_eV": 0.06}, "structure": {"cell": {"a": 2.915, "c": 11.409}, "sites": [["Zn", "2b", "1/3", "2/3", 0], ["Mo", "2b", "1/3", "2/3", 0.2294], ["N", "2b", "1/3", "2/3", 0.6125], ["N", "2b", "1/3", "2/3", 0.8355]], "relaxed_in": "r²SCAN", "starting_structure": "a calculated one from the Materials Project"}, "ground_state": {"method": "r²SCAN", "program": "dft", "energy_above_hull_meV_per_atom": 8, "magnetic_order": "none"}, "notes_on_the_results": {"notes": ["The undoped crystal's own electrons and holes change the coefficient by 10 μV/K or more up to 10¹⁹ per cm³ at 300 K, up to 10²⁰ at 600 K and up to 10²⁰ at 900 K, and the second set's often at heavier doping and lower temperature too. Those values, of which some even have their sign reversed, hang on the gap, and on giving electrons and holes the same relaxation time. r²SCAN usually makes a gap too narrow. HSE06 gives these bands a gap of 0.53 eV.", "The bands have a gap of 0.06 eV, against a gap of 0.07 eV without spin–orbit coupling. A narrow gap or an overlap can change much with the method, and these results with it.", "Within 0.3 eV of their top, the valence bands have maxima at Γ (one valley).", "The sums count the calculated bands' states within 1.2 eV of the band edges, with BoltzTraP2's limit on the Fermi function's argument (fd._FD_XMAX) set to 60. For the second set, our script finds the mean squared velocity at each energy in bins of 0.005 meV, on up to eight randomly shifted k-meshes.", "BoltzTraP2 interpolated the bands from 489 k-points that symmetry leaves distinct, and misses further points near the edges by about 1 meV. The crystal's lattice planes lie up to 11.4 Å apart, so each k-point near a band edge was put on a line of 16 across the zone, at right angles to those planes. As a check, the sums were repeated with lines of half as many, and with a Fourier series that is smoother from one line to the next, and on a coarser mesh of the interpolated bands, each time with other random shifts. That changes the given tables of Seebeck coefficients and conductivities by 5% or less, with a coefficient's size taken as at least 86 μV/K and at most 500. Any that it changes by over 5%, or doesn't give, is null, as is an axis's coefficient wherever its conductivity is. So is any mass or power factor that rests on one, or itself changes by over 10%, or whose best doping isn't settled.", "The undoped values hang on the gap, and the coefficient above all on the assumption that electrons and holes have the same relaxation time. At 600 and 900 K the two sets disagree even in its sign, so the bands alone don't settle it.", "A Seebeck coefficient is also null where the Fermi level would lie over 0.5 eV beyond the gap, which wasn't calculated.", "The highest power factor is sought among the dopings of 10¹⁷ to 10²¹ per cm³ that give the coefficient the carriers' own sign, and leave the Fermi level within 0.5 eV of the gap. At 900 K its coefficient is under 100 μV/K in size, so the carriers' own conduction of heat would leave a poor thermoelectric.", "The remaining notes are on the crystal's structure and ground state.", "In r²SCAN, a gap as narrow as this crystal's is often half the real one, or less."]}, "run_times": {"this_property": ["r²SCAN+SOC single point with band energies, 3 runs (8 atoms, 300 k-points): from 11 s (bands at 63 k-points) to 14 s (bands at 95 k-points) on 16 vCPUs (AMD EPYC), summing to 36 s.", "r²SCAN+SOC single point with band energies, 2 runs (8 atoms, 300 k-points): 88 s (bands at 171 k-points) and 1.7 min (bands at 170 k-points) on 4 vCPUs (Intel Xeon).", "BoltzTraP2, band interpolation and Boltzmann transport, 4 runs (8 atoms, 8 bands): from 23 s (361 irreducible k-points) to 47 s (489 irreducible k-points) on 4 vCPUs (AMD EPYC), summing to 2.0 min.", "BoltzTraP2, band interpolation and search for valleys (8 atoms, 8 bands, 154 irreducible k-points): 5 s on 4 vCPUs (AMD EPYC).", "Together these used 30 vCPU-minutes."]}}